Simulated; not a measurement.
{"formula": "GdYbCd2", "space_group": "Fm-3m", "property": "magnetic ground state among collinear orders", "method": {"name": "r²SCAN", "program": "dft", "known_error": "On compounds whose moments are Gd's in our tests, it told rightly whether a magnet has a net moment or is an antiferromagnet in 74 of 88, and gave a net moment to 14 of the 68 antiferromagnets. Its competing phases and elements may have used any of our builds. Put on one zero, their energies agreed within 0.13 meV per atom in nine of ten, but about one magnetic run in fifty ended in another state."}, "notes": ["The moments are spins alone, and a site's is that within a sphere whose radius is about 0.4 of its atom's shortest bond.", "The values with spin–orbit coupling rest on a further run, with no atom moved and the spins started along c. All the others leave it out.", "r²SCAN binds trivalent Yb too weakly, by about 0.6 eV for each Yb atom beyond its usual error, and divalent YbCl₂ by 0.4, in our tests against measurement. It also puts Yb's filled 4f levels too high, which narrows the gap of a compound of divalent Yb or closes it.", "r²SCAN can choose the wrong magnetic order in a metal."], "caution": "Some of these results are doubtful; see the notes after them.", "values": {"magnetic_order": "antiferromagnetic", "kind_of_order_is_decided_in_this_method": true, "net_moment_μB_per_formula_unit": 0.0, "site_moments_μB": {"Gd": [7.3, -7.3], "Yb": [0.09, -0.09]}, "with_spin_orbit": {"sizes_of_spin_moments_μB": {"Gd": 7.25}}, "without_it_on_the_same_k_points": {"sizes_of_spin_moments_μB": {"Gd": 7.29}}, "list_of_orders": [{"order": "the ground state's order (spins opposed in 2/3 of the Gd–Gd pairs at 5.31 Å)", "energy_meV_per_magnetic_atom": -38}, {"order": "spins opposed in half of the Gd–Gd pairs at 5.31 Å", "energy_meV_per_magnetic_atom": -16.9}, {"order": "parallel spins", "energy_meV_per_magnetic_atom": 0}]}, "structure": {"cell": {"a": 7.51}, "sites": [["Gd", "4a", 0, 0, 0], ["Yb", "4b", 0.5, 0.5, 0.5], ["Cd", "8c", 0.25, 0.25, 0.25]], "relaxed_in": "r²SCAN", "starting_structure": "a calculated one from the Alexandria database"}, "ground_state": {"method": "r²SCAN", "program": "dft", "energy_above_hull_meV_per_atom": 5}, "notes_on_the_results": {"notes": ["By their coarse meshes of k-points, the list's energies can be several meV off.", "Spins are opposed in 2/3 of the Gd–Gd pairs at 5.31 Å and in none at 7.51 Å. The spins form alternating (100) layers, 3.8 Å apart.", "This is the lowest state found from three collinear starts. The list's distances and energies, per Gd, are from rougher runs with fewer k-points, on the structure relaxed from parallel spins. With the full k-points, and relaxed only where that promised a gain, this state lies 38 meV per Gd below parallel spins. Relaxing this order promised next to no gain, so its structure is the one to which the parallel start relaxed.", "Spin–orbit coupling takes the ground state's density of states at the Fermi level from 0.80 to 1.43 per eV per atom. So large a change may come from a sharp peak, and is then unreliable."]}}